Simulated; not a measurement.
{"formula": "GdRh", "space_group": "Pm-3m", "property": "the formation energy and the cohesive energy", "method": {"name": "the RPA on formation and cohesion, starting from the crystal as relaxed in r²SCAN", "program": "VASP 6.6.1", "as_run": ["VASP calculated the energy by the RPA, with exact exchange, on r²SCAN's orbitals, for the structure that r²SCAN relaxed, and moved no atom."], "in_general": "Exact exchange plus correlation in the random-phase approximation (RPA), on r²SCAN's orbitals, for the relaxed crystal, its elements and most free atoms, without vibrations. It takes metals and magnets. In our tests it missed 41 measured formation enthalpies by 0.05 eV per atom on average, and r²SCAN by 0.07. Twelve light insulators' cohesive energies were 0.1 to 0.4 eV per atom below the measurements in Goldzak et al. (2022). VASP gives the exchange and correlation energies. In a second check, our DFT code repeats them for the crystal and most elements, but no free atom. Our own scripts combine and extrapolate runs with several cutoffs, k-meshes, boxes and frozen cores.", "caveats": ["In our two tests on magnetic alloys the RPA was no surer than r²SCAN: both came within 0.02 eV per atom of CoPt's measured formation enthalpy, and bound FePt about 0.1 too strongly.", "The error is judged from the changes with the k-mesh and from tests against a second program. It leaves out the RPA's own error."]}, "notes": ["VASP calculated the energy by the RPA, with exact exchange, on r²SCAN's orbitals, for the structure that r²SCAN relaxed, and moved no atom.", "In our two tests on magnetic alloys the RPA was no surer than r²SCAN: both came within 0.02 eV per atom of CoPt's measured formation enthalpy, and bound FePt about 0.1 too strongly.", "The error is judged from the changes with the k-mesh and from tests against a second program. It leaves out the RPA's own error. The calculations went as far as 216 k-points for GdRh."], "caution": "Some of these results are doubtful; see the notes after them.", "structure": {"cell": {"a": 3.447}, "sites": [["Gd", "1a", 0, 0, 0], ["Rh", "1b", 0.5, 0.5, 0.5]], "relaxed_in": "r²SCAN", "starting_structure": "a measured one from the Crystallography Open Database"}, "values": {"formation_energy_by_the_RPA_in_eV_per_atom": null, "cohesive_energy_by_the_RPA_in_eV_per_atom": null}, "notes_on_the_results": {"notes": ["Formation energy by the RPA: −0.79 ± 0.07 eV per atom, from ferromagnetic hcp Gd (space group P6_3/mmc) and fcc Rh (space group Fm-3m), whose energies were found beforehand. VASP has no atomic dataset made for the empty states of Eu, Gd or Yb, and the error has a rough allowance for that. In our tests on four of their compounds, none with trivalent Eu or Yb, two programs' RPA formation energies differed by up to 0.05 eV per atom. Solid Gd and Rh are as r²SCAN+rVV10 relaxed them.", "This result is too unsure to count as a result, since GdRh's electrons didn't settle in the same state in all of its runs.", "r²SCAN itself gives a formation energy of −0.776 eV per atom.", "There is no cohesive energy by the RPA, since this set-up has no energy for a free atom of Gd. r²SCAN itself gives a cohesive energy of 5.51 eV per atom.", "GdRh was run with spin, in the magnetic order that it was relaxed in, and r²SCAN's orbitals give it up to 6.5 μB on an atom."], "on_the_method": {"caveats": ["VASP has no atomic dataset made for the empty states of Eu, Gd or Yb, and the error has a rough allowance for that. In our tests on four of their compounds, none with trivalent Eu or Yb, two programs' RPA formation energies differed by up to 0.05 eV per atom."]}}, "run_times": {"this_calculation": ["Choice of k-meshes: 1 s on 4 vCPUs (AMD EPYC).", "VASP, r²SCAN ground state, 2 runs (2 atoms, spin-polarised): 2.0 min (18×18×18 k-mesh) and 2.4 min (4×4×4 k-mesh) on 16 vCPUs (AMD EPYC).", "VASP, RPA@r²SCAN total energy with its ground state (2 atoms, 4×4×4 k-mesh, 540 eV cutoff, all bands, 360 eV response cutoff, spin-polarised): 19 min on 32 vCPUs (Intel Xeon).", "VASP, RPA@r²SCAN total energy at reduced cutoffs with its ground state, 2 runs (2 atoms, 400 eV cutoff, bands to 187 eV, 127 eV response cutoff, spin-polarised): 2.7 min (5×5×5 k-mesh) and 3.9 min (4×4×4 k-mesh) on 16 vCPUs (AMD EPYC).", "VASP, RPA@r²SCAN total energy at reduced cutoffs with its ground state (2 atoms, 6×6×6 k-mesh, 400 eV cutoff, bands to 187 eV, 127 eV response cutoff, spin-polarised): 4.1 min on 32 vCPUs (AMD EPYC).", "Together these used 15 vCPU-hours."]}}